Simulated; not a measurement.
{"formula": "SrCa3O4", "space_group": "Pm-3m", "property": "point defect", "of": {"defect": "F on O's site", "site": ["O", "3d", 0.5, 0, 0]}, "method": {"name": "HSE06 supercell at one k-point, with the atoms held where r²SCAN left them after a search in PBEsol, and corrected for its size", "program": "VASP 6.6.1, with our DFT code for the band gap and the permittivities, and pydefect 0.10.1 for the correction"}, "notes": ["Only the nearest neighbours are listed, so longer bonds may be left out.", "The remaining notes are on the crystal's structure and ground state.", "The gap in r²SCAN is typically 20 to 30% too narrow, by our tests."], "caution": "Some of these results are doubtful; see the notes after them.", "values": {"host_band_gap_eV": 5.03, "stable_charges": [1, 0], "transition_levels": [{"charges": "+1/0", "above_valence_band_eV": 5.0, "below_conduction_band_eV": 0.03, "kind": "shallow donor"}]}, "structure": {"cell": {"a": 4.901}, "sites": [["Sr", "1a", 0, 0, 0], ["Ca", "3c", 0, 0.5, 0.5], ["O", "1b", 0.5, 0.5, 0.5], ["O", "3d", 0.5, 0, 0]], "relaxed_in": "r²SCAN", "starting_structure": "a calculated one from the Materials Project"}, "ground_state": {"method": "r²SCAN", "program": "our DFT code", "energy_above_hull_meV_per_atom": 45, "magnetic_order": "none"}, "notes_on_the_results": {"notes": ["Charges from +1 to −1 were calculated, in a supercell of 64 atoms whose images lie 9.8 Å apart. There, at one mean-value k-point, away from Γ, VASP relaxed ten defect structures with PBEsol, and then, with r²SCAN, the best at each charge that the defect held. A relaxation stops, often at its first step in the second functional, once it is predicted to gain under 4 meV more in the first or 8 meV in the second, and that gain is counted. One that runs out of steps may have up to 50 meV left. The size correction (after Kumagai and Oba) uses a static permittivity of 18.2. Of two sites it is on the one that is lowest at a charge of +1, by 0.17 eV in PBEsol. Its other charges were started only there, and on another site its levels may differ.", "VASP then ran HSE06 on two of the defect's structures and on the perfect cell, with the atoms held. Those are the states that were stable in r²SCAN or might become so, and the hybrid hasn't tested any other charge. The valence-band top is the perfect cell's highest level, moved by r²SCAN's step from its k-point to the true top, and the gap of 5.0 eV is HSE06's by our DFT code.", "As the Fermi level rises through the gap, the defect's charge goes from +1 to 0. (+1/0) is shallow: no deeper state of its electron was found, and a hydrogen-like model with a calculated band mass of 0.69 free-electron masses binds it by roughly 0.028 eV. No negative state was found to be stable in the gap.", "Counting from the valence-band top, the study from r²SCAN's energies, in the same gap, has (+1/0) shallow, about 0.028 eV from the conduction-band bottom by a hydrogen-like model.", "At a charge of +1, it has 2 Sr at 2.50 Å and 4 Ca at 2.55 to 2.59 Å, where O had 2 Sr at 2.45 Å and 4 Ca at 2.45 Å.", "In HSE06 some of the charge is in a band at a charge of 0, so that state is left out.", "At a charge of −1 the extra electrons spread widely from each of the search's usual starting structures that settled in PBEsol, whose conduction band lies too low. So three distorted starting structures were relaxed again at a k-point where that band lies 1.18 eV higher. None gave a settled structure with those electrons localised in the gap. A DX centre isn't ruled out.", "These further numbers aren't settled. A state at a charge of 0 isn't counted, since some of the charge is in a band. If it is counted, then by HSE06's own states, at +1 and 0, (+1/0) lies 0.19 eV inside the conduction band. The energy of so spread an electron depends on the cell. At its one k-point, the perfect crystal's lowest empty level lies 0.47 eV above the conduction-band bottom, and the electron gains up to 0.14 eV by exchange with itself.", "A shallow level's depth isn't the hybrid's own, since the model takes its mass and permittivity from the study in r²SCAN. HSE06 often makes so wide a gap too narrow, by a few tenths of an eV or, in the widest, by over 2 eV, so levels may lie further from one edge or both than is given, and one just inside the true gap may be missed."], "on_the_method": {"known_error": "Twenty donors' levels were 0.13 eV from measured ones on average, but the eight deeper than 0.1 eV were 0.3 off and the worst 1.2."}}, "run_times": {"this_property": ["Our DFT code, r²SCAN single point (8 atoms, 5×5×5 k-mesh): 4 s on 4 vCPUs (Intel Xeon 6975P-C).", "Our DFT code, HSE06 single point (8 atoms, 54 k-points): 6 s on 16 vCPUs (Intel Xeon).", "Our DFT code, r²SCAN single point with band energies (8 atoms, 256 k-points, bands at 4 k-points): 6 s on 4 vCPUs (Intel Xeon 6975P-C).", "Our DFT code, r²SCAN DFPT Γ-point phonons, permittivity and Born charges with their ground state (8 atoms, 5×5×5 k-mesh, further k-points of its own for the field's response): 37 s on 4 vCPUs (Intel Xeon Platinum 8375C).", "pydefect, finite-size charge corrections, 10 runs: 2 to 3 s each on 4 vCPUs (AMD EPYC), summing to 29 s.", "Its runs, timed or not, include those on the perfect crystal, and the semilocal search for the defect's structures."]}}